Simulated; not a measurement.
{"formula": "Ca3Co2O6", "space_group": "C2/c", "property": "Bader charges", "method": {"name": "r²SCAN+U (U = 2.3 eV on Co), with Bader's analysis of the density", "program": "our DFT code", "known_error": "In our tests on over 100 crystals, our DFT code's and VASP's mean charges of an element differed by 0.01 e in the median, and by about 0.3 e at most, in perchlorates, where our DFT code's match a calculation with all the electrons."}, "notes": ["Sites are numbered by element in the order of the structure's list, and are given only where an element's atoms differ by 0.05 e or more.", "A Bader charge is not an oxidation state: in a salt it's usually smaller, and in an alloy it also counts how the atoms share the space.", "Our own script averages the atoms' charges, and gives any maximum of the density on a bond between two like atoms of a non-metal or metalloid to those atoms.", "The remaining notes are on the crystal's structure and ground state.", "In our tests on oxides, the gap in r²SCAN with a U missed measured ones by 0.5 eV on average, and was about as often too wide as too narrow.", "r²SCAN+U can choose the wrong magnetic order, or give one to a crystal that really has none.", "With a U, an order of the d orbitals can distort a crystal far more than it really does."], "structure": {"cell": {"a": 8.659, "b": 9.025, "c": 6.297, "beta": 93.5}, "sites": [["Ca", "4e", 0, 0.1214, 0.25], ["Ca", "8f", 0.1809, 0.4363, 0.3822], ["Co", "4c", 0.25, 0.25, 0], ["Co", "4e", 0, 0.7567, 0.25], ["O", "8f", 0.0617, 0.3507, 0.0436], ["O", "8f", 0.1235, 0.085, 0.9117], ["O", "8f", 0.219, 0.3132, 0.7107]], "relaxed_in": "r²SCAN+U (U = 2.3 eV on Co)", "starting_structure": "a calculated one from the Materials Project"}, "values": {"mean_charges_e": {"Ca": 1.58, "Co": 1.51, "O": -1.29}, "charges_of_unlike_sites_e": {"Co1": 1.42, "Co2": 1.59}, "mean_basin_volumes_Å3": {"Ca": 11.1, "Co": 7.9, "O": 12.3}}, "ground_state": {"method": "r²SCAN+U", "program": "our DFT code", "energy_above_hull_meV_per_atom": 30, "magnetic_order": "antiferromagnetic", "kind_of_order_is_decided_in_this_method": false}, "notes_on_the_results": {"notes": ["The remaining notes are on the crystal's structure and ground state.", "The crystal's relaxation began in space group R-3c with 22 atoms in the primitive cell, and didn't keep that symmetry."]}, "run_times": {"this_property": ["Our DFT code, r²SCAN+U single point with Bader charges (44 atoms, 72 k-points, spin-polarised): 2.5 min on 16 vCPUs (AMD EPYC)."]}}